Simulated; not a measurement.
{"formula": "FeSbO2F2", "space_group": "C2/c", "property": "magnetocrystalline anisotropy and orbital moments", "method": {"name": "r²SCAN with spin–orbit coupling, in the projected form, by second variation, without the spins' canting", "program": "dft", "known_error": "On insulators with first-row d³ or high-spin d⁵ ions in our tests, it missed the measured anisotropy by up to 0.35 meV per magnetic atom. On eight of those in the DFT code, second variation missed by up to 0.13 meV, which was half of that crystal's measured value, and gave the wrong sign for one with a tiny anisotropy. r²SCAN has no unique form for spins that can tilt. On 60 random magnets with small cells, in the DFT code but with older PAW data and coarser k-meshes, the spin–orbit part in its multicollinear form, which we trust less, differed from the projected form's by a median of 21%, and had the other sign for 6."}, "notes": ["In the calculated order, spins are opposed in all of the Fe–Fe pairs at 3.72 Å and in none at 4.99 Å. The real crystal's pattern can be another.", "The anisotropy is for 0 K, and includes the dipolar energy. We haven't tested the orbital moments against measurements.", "The remaining notes are on the crystal's structure and ground state.", "In our tests on oxides, the gap in r²SCAN with a U missed measured ones by 0.5 eV on average, and was about as often too wide as too narrow.", "r²SCAN+U can choose the wrong magnetic order, or give one to a crystal that really has none."], "caution": "Some of these results are doubtful; see the notes after them.", "structure": {"cell": {"a": 11.917, "b": 4.989, "c": 5.512, "beta": 103.85}, "sites": [["Fe", "4c", 0.25, 0.25, 0], ["Sb", "4e", 0, 0.1836, 0.25], ["O", "8f", 0.0979, 0.0886, 0.9705], ["F", "8f", 0.1975, 0.4507, 0.6809]], "relaxed_in": "r²SCAN+U (U = 2.5 eV on Fe)", "starting_structure": "a measured one from the Crystallography Open Database"}, "values": {"anisotropy_constant_MJ_per_m3": 0.12, "anisotropy_energy_meV_per_magnetic_atom": 0.059, "easy_axis": "[401]", "hard_axis": "b", "direction_is_clear_of_the_known_error": false, "orbital_moments_μB": {"spins along [401]": {"Fe": 0.013}, "spins along [0.06 0 1]": {"Fe": 0.017}}}, "ground_state": {"method": "r²SCAN+U", "program": "dft", "energy_above_hull_meV_per_atom": 0, "magnetic_order": "antiferromagnetic"}, "notes_on_the_results": {"notes": ["Spin–orbit coupling is added to the collinear state by second variation. In r²SCAN the spin moments within atomic spheres are Fe ±3.94, O ±0.12 μB. This calculation leaves out the U, so its moments and gap differ from the ground state's. Without spin–orbit coupling, and on a rough k-mesh, the gap is about 1.2 eV.", "The easiest direction comes out as [401]. Spins along [0.06 0 1] cost 0.059 meV per magnetic atom more, and along b, the hardest, 0.069. The barrier between the first two is K = 0.120 MJ/m³. In our tests on insulators semilocal functionals have missed by as much as this K, so which direction is easiest is in some doubt.", "In meV per magnetic atom, the energy along [0.06 0 1] less that along [401] is made of −0.001 from spin–orbit coupling in second variation and +0.061 from the dipolar fields between the atoms (without a sample's shape). Half the change in each element's spin–orbit energy is Fe −0.011, Sb +0.027, O −0.053, F +0.037. That splits what two elements cause together equally between them, and would add up to the first part if second order were exact.", "Orbital moments are means over a site's atoms, projected on orthogonalised (Löwdin) atomic orbitals, in second variation, and positive where parallel to the atom's spin.", "The elements' parts nearly cancel, so second variation may be far off a self-consistent result.", "The dipolar part is summed over the spin density of the run without spin–orbit coupling. It leaves out each atom's field on itself, taking an atom to be all the points that lie nearest to it. With touching spheres as the atoms, it would be +0.057 meV per magnetic atom, in place of +0.061.", "In its projected form, r²SCAN sees the spin density only along the direction that is being tested, so a tilt of the spins away from that direction has no exchange field. Symmetry lets the spins cant when they lie along some of these directions. The projected form leaves out the energy of that canting, which can exceed the whole anisotropy, and reverse its sign. Second variation in the multicollinear form, which includes canting but can also give an ion a false anisotropy, above all one of spin ½, would make the whole energy along [0.06 0 1] less that along [401] +0.134 meV per magnetic atom, in place of +0.059.", "The finest k-mesh has 256 points, with a smearing of 0.05 eV. The directions are compared by their free energies at that smearing. The PAW data and the cutoff, of 627 eV, are the defaults of the DFT code."]}, "run_times": {"this_property": ["r²SCAN single point (24 atoms, 32 k-points, spin-polarised): 81 s on 4 vCPUs (Intel Xeon).", "NumPy and SciPy, dipolar sum over the spin density: 48 s on 4 vCPUs (Intel Xeon).", "r²SCAN single point with force-theorem magnetic anisotropy, continued from the converged state, 3 runs (24 atoms, 32 k-points, spin-polarised): from 4.3 min to 17 min (256-point k-mesh for the non-self-consistent bands) on 4 vCPUs (Intel Xeon), summing to 31 min.", "Together these used 2.2 vCPU-hours."]}}